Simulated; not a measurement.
{"formula": "Na2(NH3)3BC3N3", "space_group": "Cmc2_1", "property": "piezoelectric response", "method": {"name": "r²SCAN+rVV10, from the Berry phases and stresses of strained cells, the Born charges and the vibrations at Γ, at 0 K, with the response to a field in r²SCAN", "program": "dft", "known_error": "In our tests of r²SCAN on three crystals like wurtzite, d₃₃ was 2 to 20% from the measured one, and a soft crystal's coefficients, or those whose electrons' and atoms' parts largely cancel, can be much further off."}, "notes": ["The remaining notes are on the crystal's structure and ground state.", "The gap in r²SCAN+rVV10 is typically 20 to 30% too narrow, by our tests."], "caution": "Some of these results are doubtful; see the notes after them.", "values": {"largest_longitudinal_e_C_per_m2": null, "largest_longitudinal_d_pC_per_N": null, "largest_shear_d_pC_per_N": null, "size_of_hydrostatic_d_pC_per_N": null, "largest_longitudinal_g_mV_m_per_N": null, "largest_thickness_coupling_k2_percent": null, "largest_shear_thickness_coupling_k2_percent": null, "largest_clamped_film_e31f_C_per_m2": null, "largest_harvesting_figure_GPa": null, "e_C_per_m2": null, "d_pC_per_N": null}, "structure": {"cell": {"a": 7.863, "b": 10.366, "c": 11.376}, "sites": [["Na", "4a", 0, 0.0269, 0], ["Na", "4a", 0, 0.141, 0.2399], ["B", "4a", 0, 0.2832, 0.8386], ["C", "4a", 0, 0.1703, 0.756], ["C", "8b", 0.1623, 0.3484, 0.8742], ["N", "4a", 0, 0.085, 0.6882], ["N", "4a", 0, 0.373, 0.2126], ["N", "8b", 0.2127, 0.0979, 0.4028], ["N", "8b", 0.2577, 0.1444, 0.0835], ["H", "4a", 0, 0.3773, 0.1233], ["H", "8b", 0.1036, 0.4233, 0.2402], ["H", "8b", 0.163, 0.3612, 0.6543], ["H", "8b", 0.1942, 0.4195, 0.5242], ["H", "8b", 0.2193, 0.267, 0.5482]], "relaxed_in": "r²SCAN+rVV10", "starting_structure": "a calculated one from the Materials Cloud three-dimensional crystals database, as copied in the data set Massive Atomic Diversity"}, "ground_state": {"method": "r²SCAN+rVV10", "program": "dft", "energy_above_hull_meV_per_atom": 179, "magnetic_order": "none"}, "notes_on_the_results": {"notes": ["No reliable coefficients were found. The lowest vibration at Γ has a frequency of 34i cm⁻¹, which is within its error of zero, so the calculation can't tell whether the crystal would distort. That vibration's kinetic energy is 69% N and 30% H."]}, "run_times": {"this_property": ["r²SCAN+rVV10 finite-difference Γ-point phonons with their ground state (42 atoms, 32 k-points): 3.9 min on 16 vCPUs (AMD EPYC).", "r²SCAN DFPT permittivity and Born charges with their ground state (42 atoms, 32 k-points, further k-points of its own for the field's response): 16 s on 16 vCPUs (AMD EPYC).", "Together these used 67 vCPU-minutes."]}}